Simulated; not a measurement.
{"material": "amorphous Si₈₁Al₁₉ oxynitride with 48% N", "nominal_atomic_percent": {"Al": 7.49, "N": 29.07, "O": 31.5, "Si": 31.94}, "how_its_cells_were_made": "The learned potential PET-MAD-S 1.6 cooled 6 melts of about 102 atoms (starting temperature 3600 to 4200 K) at 80 to 91 K/ps, with its pressure corrected to DFT's, to 45% of their starting temperature, and then to 300 K in a few ps. VASP, in r²SCAN+rVV10 without spin, then relaxed each glass's atoms and volume at 0 K. Springs kept the hot anions from pairing. So fast a quench leaves more disorder than a real glass has, and the composition may really crystallise or unmix.", "cell": "Number 1 of 6. One cell's values scatter about the glass's.", "atoms_in_the_cell": {"Al": 7, "N": 29, "O": 31, "Si": 32}, "structure": {"method": "A learned potential's quench, last relaxed in r²SCAN+rVV10 by our DFT code.", "cubic_cell_side_angstrom": 10.525, "positions_angstrom": {"Al": [[6.4, 1.54, 8.37], [4.76, 6.86, 6.85], [3.64, 1.87, 1.36], [5.91, 4.14, 10.39], [4.68, 9.32, 8.61], [8.38, 1.22, 6.71], [7.3, 6.93, 4.55]], "N": [[10.18, 0.42, 6.5], [4.78, 2.41, 8.03], [2.23, 10.13, 5.16], [5.78, 3.68, 5.87], [4.01, 1.62, 5.56], [4.79, 8.64, 10.45], [8.19, 1.83, 8.39], [4.36, 3.22, 0.45], [4.92, 5.71, 0.12], [2.5, 8.98, 2.03], [3.16, 7.82, 6.66], [9.89, 4.51, 4.53], [8.49, 2.44, 5.4], [6.43, 4.45, 8.59], [5.26, 7.82, 2.29], [2.94, 9.94, 9.51], [0.53, 8.7, 6.86], [10.33, 3.12, 7.28], [1.3, 2.06, 5.02], [7.35, 5.21, 3.91], [7.92, 8.08, 3.26], [9.23, 5.15, 1.76], [9.02, 4.55, 9.3], [9.87, 2.62, 0.02], [2.04, 4.5, 4.07], [2.03, 1.42, 7.75], [5.83, 8.23, 7.57], [2.84, 1.87, 3.02], [10.44, 9.26, 4.02]], "O": [[8.06, 8.24, 5.7], [4.11, 10.26, 7.14], [4.4, 9.08, 4.47], [6.26, 1.81, 3.98], [2.43, 4.83, 9.77], [4.71, 4.7, 3.57], [2.83, 5.21, 1.73], [2.5, 7.43, 10.3], [7.32, 3.67, 0.69], [6.54, 0.99, 6.54], [1.81, 1.52, 0.15], [0.97, 6.4, 5.68], [8.45, 2.81, 2.85], [5.87, 0.12, 9.36], [4.2, 5.28, 7.33], [8.21, 0.18, 4.09], [4.63, 0.47, 1.27], [3.21, 6.9, 3.74], [0.24, 0.24, 1.72], [8.52, 9.41, 7.96], [0.53, 6.48, 3.09], [1.18, 6.51, 8.23], [8.36, 4.89, 6.7], [6.96, 9.84, 1.29], [10.29, 8.17, 1.52], [5.78, 6.4, 5.39], [0.25, 10.44, 9.14], [7.06, 7.31, 0.7], [0.57, 2.83, 2.28], [0.37, 6.11, 0.2], [8.05, 6.86, 8.15]], "Si": [[9.3, 3.79, 5.98], [10.12, 9.76, 7.81], [8.72, 9.18, 4.2], [5.66, 2.02, 5.47], [5.21, 4.03, 7.49], [6.92, 8.35, 1.97], [8.69, 4.43, 3.24], [10.32, 6.5, 1.64], [3.04, 8.85, 0.29], [3.58, 4.7, 0.38], [3.52, 9.26, 5.86], [7.51, 8.19, 7.42], [0.61, 9.76, 5.5], [0.72, 5.51, 4.38], [5.63, 10.15, 0.4], [5.42, 7.15, 0.64], [5.89, 4.85, 4.66], [3.68, 1.42, 7.22], [1.57, 2.94, 3.56], [3.26, 5.34, 3.27], [1.78, 0.57, 9.26], [0.67, 9.28, 2.33], [9.41, 2.91, 8.85], [0.39, 1.76, 1.06], [0.76, 1.88, 6.63], [1.61, 6.21, 9.73], [3.83, 8.28, 3.11], [7.9, 1.81, 3.98], [8.86, 4.07, 0.43], [2.73, 1.16, 4.55], [1.53, 7.3, 6.89], [7.9, 5.22, 8.24]]}}, "density": {"method": "The volume that VASP's r²SCAN+rVV10 gave after the learned potential's quench.", "known_error": "It was 4% from the measured density (root mean square) in 45 oxide glasses and dense films.", "g_per_cm3": 2.83}, "thermal_conductivity": {"method": "Calculated by the harmonic theory of Allen and Feldman, in r²SCAN+rVV10 without spin, by our plane-wave PAW DFT code. That relaxed the cell's atoms again at its volume, to 0.003 eV/Å, and found its force constants by perturbation theory, at 500 eV and Γ. They were interpolated to 4×4×4 wavevectors, with the long-ranged forces of the Born charges. A mode's diffusivity sums its couplings to the others by the heat flux, and we gave that sum's delta function a Gaussian's standard deviation of 1.7 meV, which is four spacings of the lower half of the modes. The modes have Bose–Einstein statistics, and the structure is frozen at every temperature. Anharmonicity, the long free paths of sound waves, any electrons' heat and a film's interfaces are left out.", "known_error": "It usually reads low, and it failed its check on films. For about 55 bulk oxide glasses at room temperature, it gave a median 0.8 of the measured value, and 0.65 to 1.1 for eight in ten. About a quarter of those were measured as diffusivities, which we multiplied by our own heat capacities. For 19 oxide and nitride films the median was 0.8 too, but that range was 0.5 to 1.6, and it predicted the changes between one laboratory's films no better than assuming none. In–Zn and In–Ga–Zn oxides read 0.45 to 0.75, and no oxide of Hf or Zr could be checked. Other temperatures are nearly unchecked, and the cold values can be much lower still, as Si₃N₄'s was at 100 K.", "cautions": ["Some of these results are doubtful; see the notes after them."], "at_300_k_w_per_m_k": 1.18, "along_x_y_and_z_at_300_k_w_per_m_k": [1.1, 1.19, 1.24], "by_temperature_w_per_m_k": {"100 K": 0.467, "150 K": 0.726, "200 K": 0.921, "250 K": 1.07, "300 K": 1.18, "400 K": 1.33, "500 K": 1.42, "600 K": 1.48}, "notes_on_the_results": {"cautions": ["In this cell, halving or doubling the Gaussian changes the value at 100 K by 12%."]}}, "dielectric_response": {"method": "Perturbation theory in r²SCAN+rVV10 by our DFT code, on a shifted 2×2×2 mesh, with the ions' part from the harmonic modes at Γ. One soft mode can dominate that part in a cell.", "known_error": "These weren't themselves checked against measurements. In 356 oxide cells both constants were a median 2% above those of a method in VASP, whose static constant erred by about 25% against measured oxides. That one was 1.6 to 1.8 times too high for five of nine films with much La or Zr, and only 0.4 to 0.6 of the four highest measured constants, those of Nb₂O₅, SrTa₂O₆, LaLuO₃ and a bismuth borate.", "electronic_dielectric_constant": 3.17, "static_dielectric_constant": 6.64, "mean_born_charges_e": {"Al": 2.73, "N": -2.22, "O": -1.87, "Si": 3.22}}, "run_times": ["r²SCAN+rVV10 relaxation, perturbation theory with a field and Allen–Feldman sums in our DFT code (99 atoms): 321 s on 16 vCPUs (AMD EPYC)."]}